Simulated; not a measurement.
{"subject": "β-Ga₂O₃ with Ti on 4.17% of the Ga sites (1.6×10²¹ cm⁻³)", "series": ["Dopants on 4.17% of the Ga sites of β-Ga₂O₃ (1.6×10²¹ cm⁻³)", "Ti on Ga in β-Ga₂O₃"], "host": {"name": "β-Ga₂O₃", "space_group": "C2/m", "conventional_vectors_ang": {"a": [12.256, 0.0, 0.005], "b": [0.0, 3.04, 0.0], "c": [-1.389, 0.0, 5.641]}, "about": "Its lattice was relaxed beforehand in our DFT code, with r²SCAN.", "conduction_edge_at": "Γ", "valence_edge_at": "a point 0.70 Å⁻¹ from Γ"}, "cell": {"about": "One neutral dopant in a periodic cell with the undoped lattice, so the dopants form an ordered array, all of them substitutional, with no pairs, clusters or compensating defects. It doesn't show whether so much can be dissolved, or how much of it would be active in a real sample. In particular, one neutral dopant can't form a negative DX centre by taking another's electron.", "formula": "Ga23O36Ti", "nearest_dopants_apart_ang": 8.7, "vectors_ang": [[4.74, 4.56, 5.643], [-4.74, 4.56, -5.643], [-7.517, 4.56, 5.638]]}, "structure": {"method": "r²SCAN in VASP 6.6.1 (our patched build), on a k-mesh of 3×3×3, through Γ, with our own optimiser. PBEsol first relaxed 12 starts with no symmetry in a cell of 60 atoms: the dopant on each of the 2 distinct sites, and on the best one or two, with its neighbours moved out or in, with a bond broken in either of two ways, and shaken. r²SCAN then relaxed the lowest few there, each with the symmetry that it nearly had, and the best once more with no symmetry and a bond stretched. A form with less symmetry is taken only if it's lower by about 0.03 eV. In r²SCAN, a dopant whose valence differs from the replaced atom's began with a moment, and unless one is given lost it, or was lower without it. A hybrid's own relaxation, which wasn't run, might trap a carrier that this leaves free.", "site": "Ga 4i, beside 6 O", "point_group": "m", "keeps_the_site's_symmetry": true, "dopant's_move_ang": 0.02, "bonds_ang": ["O 1.951", "O 1.995", "O 1.995", "O 2.047", "O 2.134", "O 2.134"], "moment_bohr_magnetons": 0.93, "the_replaced_atom's_bonds_ang": ["O 1.938", "O 1.945", "O 1.945", "O 2.012", "O 2.073", "O 2.073"], "atoms_near_the_dopant_ang": ["Ti 0.000 0.000 0.000", "O 1.926 0.000 0.314", "O -0.384 1.574 1.165", "O -0.384 -1.574 1.165", "O -1.920 0.000 -0.709", "O 0.151 1.584 -1.422", "O 0.151 -1.584 -1.422", "Ga -0.010 3.060 -0.020", "Ga -0.010 -3.059 -0.020", "Ga -1.734 1.531 -2.110", "Ga -1.734 -1.531 -2.110", "Ga 0.091 1.532 2.933", "Ga 0.091 -1.532 2.933", "Ga -3.256 0.000 0.600", "Ga 2.919 -1.533 0.605", "Ga 2.919 1.533 0.605", "O 1.082 0.000 3.188", "Ga 1.479 1.529 -2.731", "Ga 1.479 -1.529 -2.731", "O 2.465 0.000 -2.433", "O -1.355 0.000 -3.252", "O 1.906 -3.042 0.325", "O 1.906 3.042 0.325", "O -2.753 0.000 2.367", "O -1.919 3.047 -0.712", "O -1.919 -3.047 -0.712"], "other_forms": [{"energy_over_it_eV": 0.69, "site": "Ga 4i, beside 4 O", "point_group": "m", "keeps_the_site's_symmetry": true, "dopant's_move_ang": 0.2, "bonds_ang": ["O 1.851", "O 1.904", "O 1.921", "O 1.921"], "moment_bohr_magnetons": 0.86}]}, "lattice_strain": {"method": "r²SCAN in VASP 6.6.1 (our patched build): the doped cell's stress, less the undoped cell's and corrected for the plane waves' cutoff and the forces left on its atoms, over the host's stiffness. This is the strain that would free the cell, to first order, averaged over the dopant's orientations. It includes the free carriers' own effect. The bands below are at the undoped lattice, and the gap's further change is the undoped host's under this strain, in r²SCAN.", "known_error": "Against measured lattices, for 17 dopants in Si, Ge, diamond, GaAs, GaSb and two oxides, the median error in the strain over the dopants' density was 0.25 Å³, or 9%, with every sign right, which passed our check. In those oxides, Nb's in SrTiO₃ was 1% too large, and Sn's in In₂O₃ 37% too small. It has no layered host. ", "mean_linear_strain_percent": 0.21, "by_axis_percent": {"along a": 0.123, "along b": 0.34, "normal to a and b": 0.167}, "linear_strain_over_the_dopants'_density_ang3": 1.33, "gap's_further_change_eV": -0.049}, "bands": {"method": "Each method is a self-consistent run in VASP 6.6.1 (our patched build) on the structure above, with a Gaussian smearing of 0.08 eV and no spin–orbit coupling. Our own script unfolds its orbitals by projecting them on the host's Bloch states. A doped cell's band edge is where most of the weight of the host's edge state has gone, so the dopant's own states may lie in the gap beyond it. Where the dopant splits degenerate states, an edge or valley is the mean of those that fold onto one k-point of the cell. Changes are from the same cell with no dopant, and an edge's own shift is against the mean potential at the cores of the host's atoms beyond the dopant's neighbours. A share on an atom is that of the weight within all the atoms' spheres. Carriers count as free where over half of their orbital (or 35%, if that gives a whole number of them) lies on the host's few states nearest the edge, or nearly all on its nearest dozen, and the edge itself holds some. Two filled orbitals that share one such state evenly count as one. The plane waves reach 430 eV, with the PAW files Ga_d_GW, O_GW and Ti_sv. The undoped host's Fermi surface for that many carriers comes from fine k-meshes of its primitive cell, in the same method, at 0 K, and gives the rigid bands' values. The unfolded band's shift and slope at one pair of k-points then give the values with the dopant, and those with the same carriers in a uniform background in its place. Those points lie away from the array's Bragg planes, on HSE06's surface for the nearest of 0.5, 1, 2 or 3 carriers in the cell. An ordered array also slows an orbital just by mixing in the host's states that it folds nearby, as a random alloy wouldn't. So the slope is divided by that which the same mixture of up to 14 of the nearest would have in the rigid bands. The Fermi level and the edges keep the array's repulsion between those states, except among nearly level ones, whose mean is taken. The optical mass is ne²/ε₀ωp², with ωp unscreened, so a measured plasma edge lies lower by about √ε∞. It has no enhancement by phonons. None of these functionals has the carriers' dynamical screening, which narrows a real doped crystal's gap, and only the hybrid has part of their exchange. The absorption edge is the lowest vertical transition that the carriers don't block, whether or not it's allowed, with no excitons or band tails. The band that holds no carriers is taken to shift as its edge does. The array folds host states near the conduction edge onto each other, and the dopant's self-consistent potential mixes them. The scattering potential is the root-mean-square matrix element between those that first become nearly level, about 1.21 eV from the edge and 0.67 Å⁻¹ apart, times the cell's volume. Where a second band is nearly level at the same wavevector, the mean includes the element with it too, which may be zero by symmetry. In the Born approximation the rate of scattering between them goes as its square. It isn't a mobility, and says nothing of scattering between other states. It's left out where the dopant mixes them strongly with further levels. Levels are from the doped cell's valence edge, and their ranges are over the k-points that were run. The dopant's own are the states with over a quarter of their weight on it, within the energies that were looked at.", "known_error": "The masses missed our check against measured plasma energies: for 10 pairs of host and dopant, HSE06's median error was 32%, and the meta-GGAs' 19 to 34%. In HSE06, Mo in In₂O₃ got no mass, and counts as a miss. P in Ge was within 1%, Sn in In₂O₃ about 10% too light, C in GaAs 45% too heavy, and Nb in SrTiO₃ 65% too light. Two labs' masses for Al in ZnO themselves differ by a factor of 1.8. The rise of the absorption edge, or of the Fermi level over the valence edge, missed our check: for 10 donors in oxides and GaN, HSE06's was always above the measured one, by a median of 0.24 eV, or 82%, and the meta-GGAs' by 0.23 to 0.29 eV. It had the right order in 39 of the 41 pairs of one lab's samples that differ by over 0.05 eV. The gap's narrowing by carriers missed our check: for Si in β-Ga₂O₃ and Zn in GaAs, HSE06 gave only about 12% of that inferred from measurements, and the meta-GGAs about 5%. Which of a dopant's carriers are bound, and its own levels, weren't checked against measurements, and one dopant in a cell can't be a mixture of charge states. Mo on 6.25% of In₂O₃'s In sites has no free electrons here in HSE06, though measured Mo-doped films have 2 to 5×10²⁰ cm⁻³. In our tests on F in ZnO and Al in Si, a cutoff of 620 eV with finer grids moved the meta-GGAs' change of gap, Fermi level and mass by at most 1%. For Al in 54 atoms of Si, a finer k-mesh moved HSE06's by 3%, 1% and under 1%. The array's shape matters. For 147 dopants in two shapes of cell, scaled to one concentration, r²SCAN's change of gap differed by a median of 0.012 eV (28% of it), and for one in ten by over 0.04 eV, or more than its own size. Between two shapes of cell, for 120 donors and acceptors in r²SCAN, the dopant's effect on the Fermi level differed by a median of 0.006 eV (2% of its depth), and for one in ten by over 0.04 eV (9%). Its effect on the mass differed by under 4% of the mass for nine in ten. ", "HSE06, a screened hybrid": {"k_mesh": "2×2×2, shifted off Γ", "spin": "It was started with a moment, and the array's moments are all parallel. An edge's level is the two spins' mean.", "outcome": "It gives no free carriers.", "moment_bohr_magnetons": {"cell": 1.0, "in_the_dopant's_sphere": 0.88, "in_its_neighbours'": -0.03}, "undoped_gap_eV": 4.149, "gap_change_eV": 0.139, "conduction_edge": {"shift_eV": 0.131, "weight_kept_percent": 97, "on_the_dopant_percent": 0.6, "minority_spin_over_majority_eV": 0.005}, "valence_edge": {"shift_eV": -0.008, "weight_kept_percent": 99, "on_the_dopant_percent": 0.1, "minority_spin_over_majority_eV": -0.003}, "gap_between_the_cell's_filled_and_empty_bands_at_the_k_points_run_eV": 1.211, "conduction_band_at_the_level_that_one_electron_for_each_dopant_would_reach": {"slope_over_the_undoped_band's": 0.98, "with_only_the_seven_nearest_put_down_to_the_array": 0.97, "with_the_array's_own_slowing": 0.96, "weight_kept_percent": 97, "on_the_dopant_percent": 0.8, "mostly_in_its_shell": "d", "on_the_replaced_atom_when_undoped_percent": 2.1}, "scattering_potential_for_electrons_eV_ang3": 50.0, "impurity_bands_in_the_gap": [{"spin": "majority", "mean_eV": 3.05, "range_eV": [3.03, 3.08], "filled_percent": 100, "on_the_dopant_percent": 88, "on_its_neighbours_percent": 6, "can_hold_electrons": 1}], "dopant's_own_levels": [{"shell": "d", "lies": "in the gap", "spin": "majority", "mean_eV": 3.05, "range_eV": [3.03, 3.08], "filled_percent": 100, "on_the_dopant_percent": 88}, {"shell": "d", "lies": "in the conduction band", "spin": "majority", "mean_eV": 6.36, "range_eV": [6.15, 6.67], "filled_percent": 0, "on_the_dopant_percent": 73}, {"shell": "d", "lies": "in the conduction band", "spin": "minority", "mean_eV": 6.87, "range_eV": [6.58, 7.1], "filled_percent": 0, "on_the_dopant_percent": 70}, {"shell": "d", "lies": "in the conduction band", "spin": "minority", "mean_eV": 7.58, "range_eV": [7.54, 7.61], "filled_percent": 0, "on_the_dopant_percent": 58}], "energies_looked_at_eV": [-1.1, 7.8], "notes": ["The cell's own gap is narrower than that between these edges, since other states lie between them."]}, "r²SCAN, a meta-GGA": {"k_mesh": "4×4×4, shifted off Γ", "spin": "It was started with a moment, and the array's moments are all parallel. An edge's level is the two spins' mean.", "outcome": "States that aren't host-like lie at the Fermi level and pin it, so each dopant gives about 0.06 free electrons to the host's conduction band, or 9.5×10¹⁹ cm⁻³. That is our estimate of what the band holds once it has one Fermi level with those states, whose own levels are held fixed. The run's coarse k-mesh counts 0.10. It's more sensitive still to the dopant's bonds, which are r²SCAN's in every method. ", "moment_bohr_magnetons": {"cell": 0.89, "in_the_dopant's_sphere": 0.79, "in_its_neighbours'": -0.03}, "undoped_gap_eV": 2.964, "gap_change_eV": 0.144, "conduction_edge": {"shift_eV": 0.117, "weight_kept_percent": 93, "on_the_dopant_percent": 2.6, "minority_spin_over_majority_eV": 0.016}, "valence_edge": {"shift_eV": -0.027, "weight_kept_percent": 99, "on_the_dopant_percent": 0.1, "minority_spin_over_majority_eV": -0.001}, "free_electrons": {"with_the_dopant": {"fermi_level_above_the_conduction_edge_eV": 0.264, "fermi_level_above_the_valence_edge_eV": 3.372, "absorption_edge's_rise_eV": 0.406}, "undoped_with_rigid_bands": {"fermi_level_above_the_conduction_edge_eV": 0.275, "absorption_edge's_rise_eV": 0.274, "optical_mass_in_electron_masses": 0.298, "optical_mass_by_axis": {"along a": 0.301, "along b": 0.301, "normal to a and b": 0.29}, "unscreened_plasma_energy_eV": 0.664, "states_at_the_fermi_level_per_eV_cm3": 5.6e+20}, "rigid_bands'_change_with_spin_orbit_coupling": {"fermi_level's_depth_eV": 0.0, "optical_mass_percent": 0}}, "conduction_band_at_the_level_that_one_electron_for_each_dopant_would_reach": {"slope_over_the_undoped_band's": 0.85, "with_only_the_seven_nearest_put_down_to_the_array": 0.85, "with_the_array's_own_slowing": 0.83, "weight_kept_percent": 75, "on_the_dopant_percent": 17.0, "mostly_in_its_shell": "d", "on_the_replaced_atom_when_undoped_percent": 2.0}, "dopant's_own_levels": [{"shell": "d", "lies": "in the conduction band", "spin": "majority", "mean_eV": 3.33, "range_eV": [3.28, 3.36], "filled_percent": 90, "on_the_dopant_percent": 87}, {"shell": "d", "lies": "in the conduction band", "spin": "majority", "mean_eV": 4.45, "range_eV": [4.3, 4.7], "filled_percent": 0, "on_the_dopant_percent": 83}, {"shell": "d", "lies": "in the conduction band", "spin": "minority", "mean_eV": 4.99, "range_eV": [4.88, 5.14], "filled_percent": 0, "on_the_dopant_percent": 79}, {"shell": "d", "lies": "in the conduction band", "spin": "minority", "mean_eV": 5.73, "range_eV": [5.56, 5.93], "filled_percent": 0, "on_the_dopant_percent": 68}, {"shell": "d", "lies": "in the conduction band", "spin": "majority", "mean_eV": 6.54, "range_eV": [5.81, 7.31], "filled_percent": 0, "on_the_dopant_percent": 36}], "energies_looked_at_eV": [-1.2, 6.6], "notes": ["The sampled k-points lie too far beyond this Fermi surface to give a mass with the dopant."]}, "TASK, a meta-GGA made for band gaps": {"k_mesh": "4×4×4, shifted off Γ", "spin": "It was started with a moment, and the array's moments are all parallel. An edge's level is the two spins' mean.", "outcome": "It gives no free carriers.", "moment_bohr_magnetons": {"cell": 1.0, "in_the_dopant's_sphere": 0.93, "in_its_neighbours'": -0.1}, "undoped_gap_eV": 4.058, "gap_change_eV": 0.148, "conduction_edge": {"shift_eV": 0.131, "weight_kept_percent": 94, "on_the_dopant_percent": 1.8, "minority_spin_over_majority_eV": 0.014}, "valence_edge": {"shift_eV": -0.018, "weight_kept_percent": 99, "on_the_dopant_percent": 0.1, "minority_spin_over_majority_eV": -0.007}, "gap_between_the_cell's_filled_and_empty_bands_at_the_k_points_run_eV": 0.237, "conduction_band_at_the_level_that_one_electron_for_each_dopant_would_reach": {"slope_over_the_undoped_band's": 0.97, "with_only_the_seven_nearest_put_down_to_the_array": 0.97, "with_the_array's_own_slowing": 0.95, "weight_kept_percent": 95, "on_the_dopant_percent": 1.8, "mostly_in_its_shell": "d", "on_the_replaced_atom_when_undoped_percent": 2.1}, "scattering_potential_for_electrons_eV_ang3": 64.0, "impurity_bands_in_the_gap": [{"spin": "majority", "mean_eV": 3.94, "range_eV": [3.91, 3.96], "filled_percent": 100, "on_the_dopant_percent": 89, "on_its_neighbours_percent": 5, "can_hold_electrons": 1}], "dopant's_own_levels": [{"shell": "d", "lies": "in the gap", "spin": "majority", "mean_eV": 3.94, "range_eV": [3.92, 3.96], "filled_percent": 100, "on_the_dopant_percent": 89}, {"shell": "d", "lies": "in the conduction band", "spin": "majority", "mean_eV": 5.1, "range_eV": [4.95, 5.27], "filled_percent": 0, "on_the_dopant_percent": 85}, {"shell": "d", "lies": "in the conduction band", "spin": "minority", "mean_eV": 6.07, "range_eV": [5.9, 6.25], "filled_percent": 0, "on_the_dopant_percent": 77}, {"shell": "d", "lies": "in the conduction band", "spin": "majority", "mean_eV": 7.08, "range_eV": [6.67, 7.6], "filled_percent": 0, "on_the_dopant_percent": 47}, {"shell": "d", "lies": "in the conduction band", "spin": "minority", "mean_eV": 7.41, "range_eV": [6.7, 8.86], "filled_percent": 0, "on_the_dopant_percent": 55}], "energies_looked_at_eV": [-1.2, 7.7], "notes": ["The cell's own gap is narrower than that between these edges, since other states lie between them."]}, "LAK, a meta-GGA made for gaps and bonding": {"k_mesh": "4×4×4, shifted off Γ", "spin": "It was started with a moment, and the array's moments are all parallel. An edge's level is the two spins' mean.", "outcome": "States that aren't host-like lie at the Fermi level and pin it, so each dopant gives about 0.02 free electrons to the host's conduction band, or 3.2×10¹⁹ cm⁻³. That is our estimate of what the band holds once it has one Fermi level with those states, whose own levels are held fixed. The run's coarse k-mesh counts 0.03. It's more sensitive still to the dopant's bonds, which are r²SCAN's in every method. ", "moment_bohr_magnetons": {"cell": 0.96, "in_the_dopant's_sphere": 0.85, "in_its_neighbours'": -0.02}, "undoped_gap_eV": 3.243, "gap_change_eV": 0.136, "conduction_edge": {"shift_eV": 0.117, "weight_kept_percent": 81, "on_the_dopant_percent": 9.5, "split_in_the_majority_spin_between": [{"shift_eV": 0.103, "weight_percent": 81}, {"shift_eV": 0.224, "weight_percent": 16}], "minority_spin_over_majority_eV": 0.028}, "valence_edge": {"shift_eV": -0.019, "weight_kept_percent": 99, "on_the_dopant_percent": 0.1, "minority_spin_over_majority_eV": -0.001}, "free_electrons": {"with_the_dopant": {"fermi_level_above_the_valence_edge_eV": 3.511, "absorption_edge's_rise_eV": 0.267}, "undoped_with_rigid_bands": {"fermi_level_above_the_conduction_edge_eV": 0.131, "absorption_edge's_rise_eV": 0.132, "optical_mass_in_electron_masses": 0.288, "optical_mass_by_axis": {"along a": 0.292, "along b": 0.296, "normal to a and b": 0.278}, "unscreened_plasma_energy_eV": 0.389, "states_at_the_fermi_level_per_eV_cm3": 3.7e+20}}, "scattering_potential_for_electrons_eV_ang3": 42.0, "dopant's_own_levels": [{"shell": "d", "lies": "in the conduction band", "spin": "majority", "mean_eV": 3.49, "range_eV": [3.45, 3.51], "filled_percent": 97, "on_the_dopant_percent": 88}, {"shell": "d", "lies": "in the conduction band", "spin": "majority", "mean_eV": 4.81, "range_eV": [4.63, 5.12], "filled_percent": 0, "on_the_dopant_percent": 82}, {"shell": "d", "lies": "in the conduction band", "spin": "minority", "mean_eV": 5.65, "range_eV": [5.21, 6.3], "filled_percent": 0, "on_the_dopant_percent": 73}], "energies_looked_at_eV": [-1.2, 6.9], "notes": ["We couldn't follow the unfolded band at the sampled k-points, where the dopant mixes strongly with it or another band crosses it, so it's given no mass, and its Fermi level takes the host's band as rigid beyond the edge."]}}, "run_times": ["PBEsol relaxation of a doped cell in VASP, 12 runs (60 atoms): 396 to 1,672 s each on 8 vCPUs (AMD EPYC, Intel Xeon).", "r²SCAN relaxation of a doped cell in VASP, 10 runs (60 atoms): 1,142 to 3,078 s each on 32 vCPUs (AMD EPYC, Intel Xeon).", "r²SCAN stress of the doped cell in VASP (60 atoms): 1,444 s on 32 vCPUs (AMD EPYC).", "r²SCAN stress of the undoped cell in VASP (60 atoms): 1,383 s on 32 vCPUs (AMD EPYC).", "r²SCAN bands of the doped cell in VASP (60 atoms): 2,111 s on 32 vCPUs (AMD EPYC).", "r²SCAN bands of the undoped cell in VASP (60 atoms): 1,016 s on 32 vCPUs (AMD EPYC).", "TASK bands of the doped cell in VASP (60 atoms): 2,697 s on 32 vCPUs (AMD EPYC).", "TASK bands of the undoped cell in VASP (60 atoms): 1,125 s on 32 vCPUs (AMD EPYC).", "LAK bands of the doped cell in VASP (60 atoms): 1,534 s on 32 vCPUs (AMD EPYC).", "LAK bands of the undoped cell in VASP (60 atoms): 1,066 s on 32 vCPUs (AMD EPYC).", "HSE06 bands of the doped cell in VASP (60 atoms): 7,748 s on 32 vCPUs (AMD EPYC).", "HSE06 bands of the undoped cell in VASP (60 atoms): 4,177 s on 32 vCPUs (AMD EPYC)."]}